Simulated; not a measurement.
{"formula": "CsK2Ca2Cl7", "space_group": "I4/mmm", "property": "refractive index and optical absorption", "method": {"name": "r²SCAN+rVV10 by independent particles, moved to HSE06's gap, without excitons, local fields, phonons or spin–orbit coupling", "program": "dft", "known_error": "In our tests on 54 crystals with direct gaps over 1.2 eV, it missed the refractive index measured below the gap by 3% on average, while Abbe numbers were about a quarter too high, and absorption near the edge was often only half the measured."}, "notes": ["The onsets rest on HSE06's gap, which is too narrow in such halides, and leave out excitons, which lower a real edge and so take back part of that error. In our tests on five, that gap lay from 1.5 eV under the measured edge of absorption to 0.3 above it.", "The remaining notes are on the crystal's structure and ground state.", "The gap of a halide in r²SCAN+rVV10 is typically 25 to 35% too narrow, by our tests."], "structure": {"cell": {"a": 5.323, "c": 26.316}, "sites": [["Cs", "2a", 0, 0, 0], ["K", "4e", 0, 0, 0.1817], ["Ca", "4e", 0, 0, 0.3964], ["Cl", "2b", 0, 0, 0.5], ["Cl", "4e", 0, 0, 0.296], ["Cl", "8g", 0, 0.5, 0.101]], "relaxed_in": "r²SCAN+rVV10", "starting_structure": "a calculated one, made by putting other elements into a structure from the Materials Project or the Crystallography Open Database and relaxing it with the learned potential PET-OMat"}, "values": {"refractive_index_at_long_wavelengths": 1.61, "electronic_permittivity": 2.59, "refractive_index_at_589_nm": 1.63, "birefringence_at_long_wavelengths": 0.004, "birefringence_at_589_nm": 0.004, "abbe_number": 46, "onset_of_direct_absorption_at_1_per_μm_eV": 6.53, "onset_above_band_gap_eV": 0.17, "onset_of_direct_absorption_at_10_per_μm_eV": 7.12, "direct_absorption_at_589_nm_per_μm": 0, "efficiency_of_an_ideal_solar_cell_0.5_μm_thick_by_direct_absorption_percent": 0.0}, "ground_state": {"method": "r²SCAN+rVV10", "program": "dft", "energy_above_hull_meV_per_atom": 34, "magnetic_order": "none"}, "notes_on_the_results": {"notes": ["Every transition is moved up by 0.71 eV, which makes the least direct gap 6.50 eV, as in HSE06. The band gap in HSE06 is 6.36 eV, and without phonons nothing is absorbed between the two.", "The transition across r²SCAN+rVV10's least direct gap, at Γ, is allowed: its Kane energy 2|p|²/m is 2.85 eV, as a mean over polarisations (4.3 across c and 0.00 along c). That is summed over the 2 transitions within about 0.03 eV of the lowest.", "Some polarisation reaches 1 per μm at 6.52 eV, and at 6.69 eV all of them do, a spread of 0.17 eV. By axis, it is first reached at 6.52 eV across c and 6.69 eV along c.", "Up to 13 eV, the mean ε₂, smoothed by 0.1 eV, has peaks of 3.4 at 8.4 eV, 3.3 at 9.4 eV and 3.6 at 10.6 eV."]}, "run_times": {"this_property": ["HSE06 single point with band energies (12 atoms, 25 k-points, bands at 4 k-points): 18 s on 16 vCPUs (Intel Xeon).", "r²SCAN+rVV10 single point with independent-particle optics (12 atoms, 64 k-points, 129 bands, k·p interpolation between the k-points): 40 s on 4 vCPUs (AMD EPYC).", "r²SCAN+rVV10 single point with independent-particle optics (12 atoms, 64 k-points, 1 k-point for the optics, 51 empty bands): 33 s on 4 vCPUs (Intel Xeon).", "Together these used 9.7 vCPU-minutes."]}}